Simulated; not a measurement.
{"formula": "KH2PO4", "space_group": "P2_1", "property": "orbital make-up of the electronic states", "method": {"name": "r²SCAN, with Löwdin's projections of the states", "program": "our DFT code", "known_error": "In our tests on 61 crystals, our DFT code and VASP agreed within 0.05 eV on a centre and 1 point on a share nine times in ten, but another choice of orbitals often changes a share by 10 to 60% of itself, and typically moves a centre by 0.1 eV, or by 0.3 for an early metal's d and 0.7 for a metal's p."}, "notes": ["Our DFT code projects the states on free atoms' orbitals, made orthogonal by Löwdin's method, and our own script averages over energy, so counts and shares are approximate.", "A shell's centre is the mean energy of the middle 80% of its filled states, over all its element's atoms, and its marks are the means around their 10% and 90% points. Its count includes its share of the bonds, so a formally empty shell has one too.", "What a shell has below the lowest energy that is counted, as in the 2s bands of N, O and F, is left out, so its count can be short.", "Energies are from the valence-band top, and states are counted down to −12 eV, or −17 for K 3p. A shell may have gaps between its marks, so its centre is a mean and needn't be a level. Weight in a distant band can pull a mark far out, and the centre too.", "The shares of the highest filled and the lowest empty state are means over any states that are degenerate with them. Those within 0.3 eV can differ, since a flatter band nearby can outweigh that state.", "The remaining notes are on the crystal's structure and ground state.", "The gap in r²SCAN is typically 20 to 30% too narrow, by our tests."], "caution": "Some of these results are doubtful; see the notes after them.", "structure": {"cell": {"a": 7.102, "b": 14.664, "c": 7.46, "beta": 92.23}, "sites": [["K", "2a", 0.0731, 0, 0.3589], ["K", "2a", 0.2028, 0.4692, 0.1242], ["K", "2a", 0.3408, 0.2729, 0.7829], ["K", "2a", 0.3715, 0.7629, 0.729], ["H", "2a", 0.0244, 0.8125, 0.4563], ["H", "2a", 0.0248, 0.6704, 0.9377], ["H", "2a", 0.071, 0.0968, 0.7656], ["H", "2a", 0.2362, 0.862, 0.0639], ["H", "2a", 0.3, 0.6091, 0.4382], ["H", "2a", 0.3282, 0.1555, 0.3939], ["H", "2a", 0.4227, 0.0887, 0.0855], ["H", "2a", 0.4445, 0.9414, 0.5824], ["P", "2a", 0.1248, 0.2511, 0.2728], ["P", "2a", 0.177, 0.7413, 0.2366], ["P", "2a", 0.2908, 0.0049, 0.8732], ["P", "2a", 0.4109, 0.5078, 0.6388], ["O", "2a", 0.0084, 0.6712, 0.8026], ["O", "2a", 0.0034, 0.3228, 0.3585], ["O", "2a", 0.0383, 0.8125, 0.316], ["O", "2a", 0.0656, 0.6642, 0.145], ["O", "2a", 0.1552, 0.0468, 0.721], ["O", "2a", 0.1799, 0.9601, 0.0183], ["O", "2a", 0.2383, 0.2032, 0.4355], ["O", "2a", 0.2528, 0.2842, 0.1327], ["O", "2a", 0.2767, 0.5437, 0.4787], ["O", "2a", 0.279, 0.7959, 0.0858], ["O", "2a", 0.297, 0.464, 0.7788], ["O", "2a", 0.3203, 0.708, 0.3762], ["O", "2a", 0.3996, 0.0912, 0.9516], ["O", "2a", 0.4241, 0.9423, 0.7805], ["O", "2a", 0.4612, 0.9326, 0.4478], ["O", "2a", 0.4646, 0.0873, 0.2957]], "relaxed_in": "r²SCAN", "starting_structure": "a measured one, of the deuterated compound, from the Crystallography Open Database"}, "values": {"filled_shells": {"K 3p": {"electrons_per_atom": 6.0, "centre_eV": -10.64, "lower_mark_eV": -10.8, "upper_mark_eV": -10.5}, "H 1s": {"electrons_per_atom": 0.4, "centre_eV": -7.39, "lower_mark_eV": -9.0, "upper_mark_eV": -3.8}, "P 3p": {"electrons_per_atom": 1.1, "centre_eV": -4.92, "lower_mark_eV": -7.8, "upper_mark_eV": -2.2}, "O 2p": {"electrons_per_atom": 5.1, "centre_eV": -2.62, "lower_mark_eV": -7.1, "upper_mark_eV": -0.3}}, "shares_within_0.3_eV_of_the_valence_band_top_percent": {"O 2p": 98, "the rest": 2}, "shares_within_0.3_eV_of_the_conduction_band_bottom_percent": {"H 1s": 7, "O 2p": 3, "the rest": 90}, "shares_of_the_highest_filled_state_percent": {"O 2p": 98, "the rest": 1}, "shares_of_the_lowest_empty_state_percent": {"H 1s": 7, "O 2p": 1, "the rest": 92}}, "ground_state": {"method": "r²SCAN", "program": "our DFT code", "energy_above_hull_meV_per_atom": 0, "magnetic_order": "none"}, "notes_on_the_results": {"notes": ["The highest energy at which K 3p holds most of the states is −10.50 eV, and the next band begins 1.20 eV above that.", "The rest of the states lies in shells that aren't named, such as most elements' outer s, or in no orbital, as between the atoms. At the conduction-band bottom it is so large that the named shells are a poor description. Most metals' empty p shells aren't projected on, so their neighbours' counts and shares take in part of that weight."]}, "run_times": {"this_property": ["Our DFT code, r²SCAN single point with density of states (64 atoms, 48 k-points, 256-point k-mesh for the density of states): 8.1 min on 16 vCPUs (Intel Xeon)."]}}